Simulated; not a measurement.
{"formula": "BaErMn2O5", "space_group": "P4/nmm", "property": "Bader charges", "method": {"name": "r²SCAN+U (U = 1.7 eV on Mn), with Bader's analysis of the density", "program": "our DFT code", "known_error": "In our tests on ten compounds of lanthanides with 4f in the core, our DFT code's charge on the lanthanide was 0.03 to 0.08 e higher than VASP's, and no other element's differed by more."}, "notes": ["Sites are numbered by element in the order of the structure's list, and are given only where an element's atoms differ by 0.05 e or more.", "A Bader charge is not an oxidation state: in a salt it's usually smaller, and in an alloy it also counts how the atoms share the space.", "Our own script averages the atoms' charges, and gives any maximum of the density on a bond between two like atoms of a non-metal or metalloid to those atoms.", "Electrons between the atoms, as in an electride, count as an atom's unless the density has a maximum there.", "The remaining notes are on the crystal's structure and ground state.", "Er is calculated as trivalent, with its 4f electrons held in the core, so their moment and levels are left out. Its PAW file is pslibrary's, regenerated with an added f projector that was set by agreement with VASP.", "r²SCAN+U can choose the wrong magnetic order, or give one to a crystal that really has none."], "caution": "The crystal's structure or ground state is in some doubt; see the notes after the results.", "values": {"mean_charges_e": {"Ba": 1.55, "Er": 2.21, "Mn": 1.59, "O": -1.39}, "charges_of_unlike_sites_e": {"Mn1": 1.5, "Mn2": 1.67}, "mean_basin_volumes_Å3": {"Ba": 22.2, "Er": 12.4, "Mn": 9.3, "O": 12.6}}, "structure": {"origin_choice": 2, "cell": {"a": 5.542, "c": 7.58}, "sites": [["Ba", "2a", 0.75, 0.25, 0], ["Er", "2b", 0.75, 0.25, 0.5], ["Mn", "2c", 0.25, 0.25, 0.2622], ["Mn", "2c", 0.25, 0.25, 0.7231], ["O", "2c", 0.25, 0.25, 0.995], ["O", "8j", 0.0061, 0.0061, 0.6812]], "relaxed_in": "r²SCAN+U (U = 1.7 eV on Mn)", "starting_structure": "a calculated one from the Materials Project"}, "ground_state": {"method": "r²SCAN+U", "program": "our DFT code", "energy_above_hull_meV_per_atom": 0, "magnetic_order_without_4f_moments": "antiferromagnetic", "kind_of_order_is_decided_in_this_method": false}, "notes_on_the_results": {"notes": ["The remaining notes are on the crystal's structure and ground state.", "The Mn ions lie on a symmetry axis and, by a rough count from the net moment, may have their d level partly filled, and no run started from a Jahn–Teller distortion that alternates from ion to ion. So r²SCAN+U could have missed a gap that needs such a distortion, or an order of the orbitals or charges.", "The crystal comes out as a metal with its U, which suits insulators: a U favours moments, and an order of charges or orbitals that would open a gap can be missed."]}, "run_times": {"this_property": ["Our DFT code, r²SCAN+U single point with Bader charges (18 atoms, 392 k-points, spin-polarised): 66 s on 16 vCPUs (AMD EPYC)."]}}